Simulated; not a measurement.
{"material": "anatase TiO₂, as a (100) film at +1% biaxial strain", "wanted": "its permittivity, soft modes and gap, as a capacitor's dielectric", "series": ["anatase TiO₂, as a (hkl) film at +1% biaxial strain: the film's plane changes", "anatase TiO₂, as a (100) film under biaxial strain: the strain changes"], "method": "Plane-wave PAW DFT in VASP 6.6.1 (a patched build, r10), at 0 K and without spin, in a neutral periodic cell, Ti₈O₁₆. It has a cutoff of 600 eV, mostly the GW potentials, a correction for Pulay stress, and 8 k-points, moved a quarter of a step off Γ. The learned potential PET-MAD searched for distortions from 33 shaken starts, and PBEsol relaxed its lowest minimum. Each functional relaxed the atoms and the lattice itself, and went on downhill wherever a vibration at Γ was unstable, alone or with a strain, whose stiffness was taken from the learned potential. So only distortions with this cell's period were tried. The film is a bulk cell with no surfaces, which can stretch and shear out of its plane. Its strain is counted from the stress-free cell's lattice in the same functional, made tetragonal at its own volume, and is positive in tension. Force constants are by central differences: along all 69 directions in PBEsol, and along the soft and polar ones (15 in r²SCAN+rVV10 and 15 in the LDA) in the others, with PBEsol's between the rest. Optical permittivities and Born charges are by perturbation theory, which VASP doesn't have for meta-GGAs. So each permittivity that is labelled r²SCAN+rVV10 has that functional's structure and forces, but PBEsol's optical part and Born charges on that structure. For fields of 1 MV/cm, the atoms are relaxed at fixed strain under the field's forces on their zero-field Born charges, with the symmetry that the field leaves. Gaps are on a finer mesh through Γ. A hybrid's is for the r²SCAN+rVV10 structure, as PBEsol's gap there plus the hybrid's change from it on a coarse mesh. The dielectric-dependent hybrid is PBE0 with its share of exact exchange set to 1 over PBEsol's mean optical permittivity there.", "definitions": "Permittivities are relative and at fixed strain, for one domain with classical ions at 0 K, and have no part from moving walls, hopping defects or carriers. a, b and c are the conventional axes of the ideal anatase structure, as this cell deforms them. Where it shears them, values along a, b and c are along the three perpendicular directions that lie nearest to them. A mean is a third of the trace. A numerical range is for every force constant being 0.1 eV/Å² stiffer or softer, and a permittivity is given as over a value where a direction that carries a dipole is too flat to resolve. The permittivity between two fields is the change in electric displacement over the change in field, each applied to the relaxed cell. An axis's soft mode is the lowest transverse vibration that gives at least a tenth of the ions' permittivity along it, or else the one that gives most. Where several give about a tenth, a slight change in the forces can change which that is. Even with no strain, a film's plane can split equal vibrations, and so their share. A negative frequency is an imaginary one. A polar distortion is one that allows a polarisation which the ions on their ideal sites wouldn't, and may be only a dopant's off-centring. Shifts are from the nearest ideal sites, less the anions' mean shift. Their polarisation has no part from the electrons, and includes that of the atoms that move around a dopant or vacancy, which isn't ferroelectricity. Space groups hold within 0.012 Å, and coordinations are Hoppe's effective ones. A cell's framework is the bonds of the cations on Ti's sites, up to 1.3 times each one's mean length. The cell counts as its phase while it keeps most of the ideal framework's bonds, gains few others, and keeps roughly its shape, so it may be tilted, distorted, or rebuilt around a dopant.", "known_errors": ["Against measurements, where the first method is judged by marks that were set beforehand. In these checks alone, a cell with any polar distortion counts as having a 1/ε of 0, since none of the measured crystals is ferroelectric.", "1/ε of rutile, anatase, SnO₂ and GeO₂ at room temperature, in r²SCAN+rVV10, PBEsol and the LDA: 7 values are off by a mean 27%, 31% and 21%, or with signs −23%, −31% and −19% (mark 20%). That misses.", "1/ε of rutile, titanates and BaZrO₃ under 50 K, in r²SCAN+rVV10, PBEsol and the LDA: 6 values are off by a mean 32%, 49% and 31%, or with signs −27%, −49% and −2.7% (mark 20%). That misses.", "1/ε between undoped oxides or their axes, in r²SCAN+rVV10, PBEsol and the LDA: 20 changes are off by 23%, 24% and 26% of their mean size (mark 50%); the sign is right in 20, 20 and 20 of 20 (mark 80%). That passes. Scored again afterwards, with each polar cell's own permittivity: 20 changes are off by 24%, 26% and 26% of their mean size; the sign is right in 20, 19 and 20 of 20.", "Anatase's soft mode under strain, with no measurement on strained rutile, in r²SCAN+rVV10, PBEsol and the LDA: 3 changes are off by 113%, 121% and 62% of their mean size (mark 50%); the sign is right in 3, 3 and 3 of 3 (mark 100%). That misses.", "SrTiO₃'s permittivity between ±1 MV/cm at room temperature, from a fit that is probably extrapolated, and which of two directions in rutile a field lowers more, in r²SCAN+rVV10, PBEsol and the LDA: 1 value is off by 39%, 54% and 17%, or with signs 39%, 54% and 17% (mark 30%); the sign is right in 1, 1 and 1 of 1 (mark 100%). That misses.", "Undoped oxides' soft modes at room temperature, in r²SCAN+rVV10, PBEsol and the LDA: 11 values are off by a mean 17%, 27% and 15%, or with signs −14%, −27% and −9% (mark 15%). That misses.", "Lattice constants from rutile to RuO₂, IrO₂ and SnO₂, in r²SCAN+rVV10, PBEsol and the LDA: 6 changes are off by 10%, 17% and 16% of their mean size (mark 20%); the sign is right in 6, 6 and 6 of 6 (mark 100%). That passes.", "Undoped oxides' lattice constants at room temperature, in r²SCAN+rVV10, PBEsol and the LDA: 12 values are off by a mean 0.2%, 0.3% and 1.2%, or with signs −0.2%, −0.3% and −1.2% (mark 0.5%). That passes.", "Undoped oxides' optical permittivity, which for the first method is PBEsol's on its structure, in r²SCAN+rVV10, PBEsol and the LDA: 7 values are off by a mean 15%, 16% and 15%, or with signs 15%, 16% and 15% (mark 10%). That misses.", "Undoped oxides' gaps, mostly optical ones, in HSE06, the dielectric-dependent hybrid, r²SCAN+rVV10, PBEsol and the LDA: 18 values are off by a mean 8%, 6%, 29%, 42% and 40%, or with signs −2.6%, 3.0%, −29%, −42% and −40% (mark 10%); 11 changes are off by 38%, 20%, 38%, 48% and 43% of their mean size (mark 50%); the sign is right in 10, 11, 10, 9 and 10 of 11 (mark 80%). That passes.", "A ferroelectric cell's permittivity is that of one frozen domain. So a dopant or strain that makes it more polar can lower it here, and yet raise it at room temperature, by bringing the Curie point nearer. No such permittivity has a check against measurements.", "A finer k-mesh moved a soft mode's force constant by up to 0.1 eV/Å² in rutile, anatase and SrTiO₃, which is about 3% of a permittivity of 100, and 30% of one of 1,000. Equivalent axes can differ by as much. Four cases were repeated whole on finer meshes, which moved their gaps by under 1%.", "In the first 63 repeats in Quantum ESPRESSO, with other potentials, PBEsol's 1/ε differed by a median 3%. Soft crystals differed more: KTaO₃'s permittivity was about 330 here and 2,500 there, and BaO's 109 and 75.", "The learned potential slightly favours polar forms. Of the first 135 cells that were searched again from another seed, two ended lower, by 1 and 4 meV per formula unit. "], "static_permittivity_normal_to_the_film": {"r²SCAN+rVV10": 52.8, "PBEsol": 56.7, "LDA": 48.2}, "static_permittivity_along_a_b_c": {"r²SCAN+rVV10": [52.8, 70.5, 28.4], "PBEsol": [56.7, 78.9, 30.4], "LDA": [48.2, 64.2, 28.1]}, "mean_static_permittivity": {"r²SCAN+rVV10": 50.6, "PBEsol": 55.3, "LDA": 46.8}, "optical_permittivity_along_a_b_c": {"PBEsol on the r²SCAN+rVV10 structure": [6.97, 6.76, 6.29], "PBEsol": [6.96, 6.74, 6.28], "LDA": [6.99, 6.78, 6.29]}, "normal to the film": {"static_permittivity's_numerical_range": {"r²SCAN+rVV10": [52.2, 53.4], "PBEsol": [56.0, 57.4], "LDA": [47.7, 48.7]}, "permittivity_between_fields_of_±1_MV_per_cm": {"r²SCAN+rVV10": 52.6, "PBEsol": 56.4, "LDA": 48.1}, "polarisation_gained_in_each_field_uC_per_cm2": {"r²SCAN+rVV10": [4.57, 4.57], "PBEsol": [4.91, 4.91], "LDA": [4.17, 4.17]}, "energy_stored_in_each_field_J_per_cm3": {"r²SCAN+rVV10": [2.27, 2.27], "PBEsol": [2.44, 2.44], "LDA": [2.08, 2.08]}}, "soft_mode_along_a_b_c_per_cm": {"r²SCAN+rVV10": [257, 215, 332], "PBEsol": [244, 200, 318], "LDA": [259, 218, 339]}, "its_share_of_the_ions'_permittivity": {"r²SCAN+rVV10": [0.79, 0.88, 1.0], "PBEsol": [0.78, 0.89, 1.0], "LDA": [0.71, 0.83, 1.0]}, "the_cell's_lowest_and_highest_optical_vibration_per_cm": {"PBEsol": [64, 798]}, "gap_eV": {"r²SCAN+rVV10": 2.57, "PBEsol": 2.16, "LDA": 2.14, "HSE06": 3.71, "dielectric-dependent hybrid": 3.52}, "dielectric-dependent_hybrid's_share_of_exact_exchange": 0.15, "space_group": {"r²SCAN+rVV10": "Imma", "PBEsol": "Imma", "LDA": "Imma"}, "a_b_c_A": {"r²SCAN+rVV10": [3.743, 3.813, 9.623], "PBEsol": [3.737, 3.807, 9.648], "LDA": [3.711, 3.78, 9.556]}, "angles_deg": {"r²SCAN+rVV10": [90.0, 90.0, 90.0], "PBEsol": [90.0, 90.0, 90.0], "LDA": [90.0, 90.0, 90.0]}, "volume_per_formula_unit_A3": {"r²SCAN+rVV10": 34.34, "PBEsol": 34.32, "LDA": 33.51}, "mean_polar_shift_of_Ti_along_a_b_c_A": {"r²SCAN+rVV10": [0.0, 0.0, 0.0], "PBEsol": [0.0, 0.0, 0.0], "LDA": [0.0, 0.0, 0.0]}, "as_a_film": {"normal_along_a_b_c": [1.0, 0.0, 0.0], "mean_stress_in_the_plane_GPa": {"r²SCAN+rVV10": 2.9, "PBEsol": 2.7, "LDA": 3.0}, "energy_over_the_stress-free_cell_meV_per_formula_unit": {"r²SCAN+rVV10": 6.6, "PBEsol": 6.0, "LDA": 6.6}}, "what_explains_them_in_r²SCAN+rVV10": {"by_element": {"Ti": {"mean_bond_A": 1.95, "shortest_bond_A": 1.921, "coordination": 6.0, "largest_shift_A": 0.02, "mean_PBEsol_born_charge_along_a_b_c_e": [6.66, 6.41, 5.72]}, "O": {"largest_shift_A": 0.01, "mean_PBEsol_born_charge_along_a_b_c_e": [-3.33, -3.21, -2.86]}}, "framework's_bonds": {"ideal": 48, "lost": 0, "new": 0}, "valence_edge": {"over_the_mean_potential_at_the_oxygen_cores_eV": 122.26, "elements'_shares": {"O": 0.98}}, "conduction_edge": {"over_the_mean_potential_at_the_oxygen_cores_eV": 124.83, "elements'_shares": {"Ti": 0.98}}}, "changes": {"from": "anatase TiO₂, as a (100) film at 0% biaxial strain", "1000 over the static permittivity normal to the film": {"r²SCAN+rVV10": 1.5, "PBEsol": 1.7, "LDA": 1.9, "methods_agree_on_the_sign": "yes"}, "1000 over the mean static permittivity": {"r²SCAN+rVV10": -1.2, "PBEsol": -1.2, "LDA": -1.0, "methods_agree_on_the_sign": "yes"}, "the permittivity between fields of ±1 MV/cm normal to the film": {"r²SCAN+rVV10": -4.8, "PBEsol": -6.4, "LDA": -4.9, "methods_agree_on_the_sign": "yes"}, "the gap, in eV": {"r²SCAN+rVV10": 0.02, "PBEsol": 0.02, "LDA": 0.03, "HSE06": 0.02, "dielectric-dependent hybrid": 0.02, "methods_agree_on_the_sign": "too close to tell"}}, "r²SCAN+rVV10_structure": {"cell_A": [[3.743, 3.813, 0.0], [3.743, -3.813, 0.0], [0.0, 0.0, -9.623]], "fractional_positions": {"Ti": "0.0000 0.5000 0.4981; 0.5000 0.0000 0.4981; 0.2500 0.2500 0.2519; 0.0000 0.0000 0.9981; 0.2500 0.7500 0.7519; 0.7500 0.2500 0.7519; 0.7500 0.7500 0.2519; 0.5000 0.5000 0.9981", "O": "0.0000 0.5000 0.2933; 0.0000 0.5000 0.7070; 0.0000 0.0000 0.7933; 0.5000 0.0000 0.2933; 0.2500 0.2500 0.0430; 0.2500 0.2500 0.4567; 0.5000 0.0000 0.7070; 0.0000 0.0000 0.2070; 0.2500 0.7500 0.5430; 0.2500 0.7500 0.9567; 0.5000 0.5000 0.7933; 0.7500 0.2500 0.5430; 0.7500 0.7500 0.0430; 0.7500 0.7500 0.4567; 0.7500 0.2500 0.9567; 0.5000 0.5000 0.2070"}}, "run_times": ["a search with the learned potential PET-MAD, 2 runs (24 atoms): 60 to 68 s each on 16 vCPUs (AMD EPYC).", "PBEsol relaxation in VASP, 4 runs (24 atoms): 123 to 194 s each on 16 vCPUs (AMD EPYC, Intel Xeon).", "PBEsol forces on displaced atoms in VASP, 2 runs (24 atoms): 558 to 1,265 s each on 16 vCPUs (AMD EPYC).", "r²SCAN+rVV10 relaxation in VASP, 2 runs (24 atoms): 640 to 753 s each on 16 vCPUs (AMD EPYC, Intel Xeon).", "PBEsol permittivity and Born charges by perturbation theory in VASP, 3 runs (24 atoms): 660 to 895 s each on 16 vCPUs (AMD EPYC).", "r²SCAN+rVV10 forces on displaced atoms in VASP, 3 runs (24 atoms): 609 to 986 s each on 16 vCPUs (AMD EPYC, Intel Xeon).", "r²SCAN+rVV10 relaxation under constant forces in VASP (24 atoms): 500 s on 16 vCPUs (AMD EPYC).", "r²SCAN+rVV10 levels on a fine mesh in VASP (24 atoms): 436 s on 16 vCPUs (Intel Xeon).", "PBEsol relaxation under constant forces in VASP (24 atoms): 143 s on 16 vCPUs (AMD EPYC).", "PBEsol levels on a fine mesh in VASP, 3 runs (24 atoms): 258 to 328 s each on 16 vCPUs (AMD EPYC).", "LDA relaxation in VASP, 2 runs (24 atoms): 190 to 245 s each on 16 vCPUs (AMD EPYC, Intel Xeon).", "LDA forces on displaced atoms in VASP, 2 runs (24 atoms): 302 to 380 s each on 16 vCPUs (AMD EPYC).", "LDA permittivity and Born charges by perturbation theory in VASP (24 atoms): 503 s on 16 vCPUs (AMD EPYC).", "LDA relaxation under constant forces in VASP (24 atoms): 113 s on 16 vCPUs (AMD EPYC).", "LDA levels on a fine mesh in VASP (24 atoms): 188 s on 16 vCPUs (AMD EPYC).", "HSE06 single point in VASP, 2 runs (24 atoms): 485 to 590 s each on 32 vCPUs (AMD EPYC).", "dielectric-dependent hybrid single point in VASP (24 atoms): 481 s on 32 vCPUs (AMD EPYC)."]}